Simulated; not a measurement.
{"formula": "Ni3Ir2Pt2", "space_group": "C2/m", "property": "Bader charges", "method": {"name": "r²SCAN, with Bader's analysis of the density", "program": "our DFT code", "known_error": "In our tests on over 100 crystals, our DFT code's and VASP's mean charges of an element differed by 0.01 e in the median, and by about 0.3 e at most, in perchlorates, where our DFT code's match a calculation with all the electrons."}, "notes": ["A Bader charge is not an oxidation state: in a salt it's usually smaller, and in an alloy it also counts how the atoms share the space.", "Our own script averages the atoms' charges, and gives any maximum of the density on a bond between two like atoms of a non-metal or metalloid to those atoms.", "Electrons between the atoms, as in an electride, count as an atom's unless the density has a maximum there.", "The values leave out spin–orbit coupling.", "The remaining notes are on the crystal's structure and ground state.", "r²SCAN can give a metal moments that are too large, or that the real one lacks, and can choose the wrong order."], "structure": {"cell": {"a": 8.446, "b": 3.761, "c": 5.882, "beta": 98.62}, "sites": [["Ni", "2a", 0, 0, 0], ["Ni", "4i", 0.2885, 0, 0.8564], ["Ir", "4i", 0.1435, 0, 0.4293], ["Pt", "4i", 0.4244, 0, 0.2663]], "relaxed_in": "r²SCAN", "starting_structure": "a calculated one from the Alexandria database"}, "values": {"mean_charges_e": {"Ni": 0.33, "Ir": -0.08, "Pt": -0.42}, "mean_basin_volumes_Å3": {"Ni": 10.2, "Ir": 14.9, "Pt": 15.9}}, "ground_state": {"method": "r²SCAN", "program": "our DFT code", "energy_above_hull_meV_per_atom": 83, "magnetic_order": "ferromagnetic"}, "run_times": {"this_property": ["Our DFT code, r²SCAN single point with Bader charges (7 atoms, 1,296 k-points, spin-polarised): 79 s on 16 vCPUs (AMD EPYC)."]}}